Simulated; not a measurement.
{"formula": "C15H16O2S", "space_group": "P-1", "property": "band gap", "method": {"name": "HSE06, without phonons or spin–orbit coupling, but for the values that name the coupling", "program": "dft", "known_error": ""}, "notes": ["Coordinates of k are in the reciprocal axes of the conventional cell."], "values": {"band_gap_eV": 2.85, "gap_type": "indirect", "valence_top_at": "zone-boundary point k = (0, 0.5, 0)", "conduction_bottom_at": "zone-boundary point k = (0.5, −0.5, 0)", "least_direct_gap_eV": 2.91, "least_direct_gap_at": "zone-boundary point k = (0.5, −0.5, 0)", "band_gap_with_spin_orbit_eV": 2.85}, "structure": {"cell": {"a": 6.917, "b": 8.642, "c": 10.465, "alpha": 91.65, "beta": 99.81, "gamma": 95.59}, "sites": [["C", "2i", 0.0263, 0.2976, 0.0504], ["C", "2i", 0.0953, 0.885, 0.7946], ["C", "2i", 0.0804, 0.2265, 0.182], ["C", "2i", 0.1175, 0.5074, 0.2747], ["C", "2i", 0.1338, 0.3509, 0.2921], ["C", "2i", 0.1523, 0.7787, 0.3591], ["C", "2i", 0.1743, 0.6171, 0.379], ["C", "2i", 0.2046, 0.3064, 0.4176], ["C", "2i", 0.2521, 0.5698, 0.5036], ["C", "2i", 0.2574, 0.1331, 0.1775], ["C", "2i", 0.2665, 0.4109, 0.5246], ["C", "2i", 0.3425, 0.3537, 0.651], ["C", "2i", 0.3765, 0.2021, 0.6788], ["C", "2i", 0.4525, 0.183, 0.8106], ["C", "2i", 0.4761, 0.3195, 0.8839], ["H", "2i", 0.0088, 0.7951, 0.0257], ["H", "2i", 0.0652, 0.9373, 0.7004], ["H", "2i", 0.103, 0.6383, 0.9535], ["H", "2i", 0.0616, 0.5499, 0.1806], ["H", "2i", 0.1273, 0.9793, 0.8695], ["H", "2i", 0.0883, 0.808, 0.2599], ["H", "2i", 0.1484, 0.3761, 0.0278], ["H", "2i", 0.227, 0.8238, 0.7977], ["H", "2i", 0.2124, 0.1835, 0.433], ["H", "2i", 0.2215, 0.0465, 0.0964], ["H", "2i", 0.2821, 0.7779, 0.5659], ["H", "2i", 0.2953, 0.0717, 0.2666], ["H", "2i", 0.349, 0.1075, 0.6059], ["H", "2i", 0.3873, 0.2093, 0.1643], ["H", "2i", 0.4874, 0.0728, 0.8499], ["H", "2i", 0.4693, 0.662, 0.0133], ["O", "2i", 0.1985, 0.8836, 0.4454], ["O", "2i", 0.3116, 0.6752, 0.6016], ["S", "2i", 0.4063, 0.4712, 0.7921]], "relaxed_in": "r²SCAN+rVV10", "starting_structure": "a measured one from the Crystallography Open Database"}, "ground_state": {"method": "r²SCAN+rVV10", "program": "dft", "energy_above_hull_meV_per_atom": 150, "band_gap_eV": 2.15, "magnetic_order": "none"}, "notes_on_the_results": {"notes": ["Spin–orbit coupling doesn't change the gap in r²SCAN on this structure, and so is taken not to change HSE06's.", "The remaining notes are on the crystal's structure and ground state.", "Its volume ends 8% smaller than in the measured structure from which it began. The calculation leaves out thermal and zero-point expansion."]}, "run_times": {"this_property": ["HSE06 single point with band energies (68 atoms, 18 k-points, bands at 6 k-points): 32 s on 32 vCPUs (Intel Xeon).", "r²SCAN single point, 2 runs (68 atoms): 12 s (18 k-points) and 12 s (72 k-points) on 16 vCPUs.", "r²SCAN single point with band energies, 3 runs (68 atoms, 18 k-points): from 11 s (bands at 30 k-points) to 41 s (bands at 96 k-points) on 16 vCPUs, summing to 80 s.", "r²SCAN+SOC single point with band energies (68 atoms, 18 k-points, with a search for the band edges over many further k-points): 27 s on 16 vCPUs (Intel Xeon).", "Together these used 52 vCPU-minutes.", "Of these, the runs added for a study of the band edges with spin–orbit coupling (methods run: r²SCAN, r²SCAN+SOC) used 35 vCPU-minutes.", "A calculation may also rest on runs that weren't added for it."]}}